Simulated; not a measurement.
{"formula": "C11H13NO2", "space_group": "C2", "property": "Bader charges", "method": {"name": "r²SCAN+rVV10, with Bader's analysis of the density", "program": "our DFT code", "known_error": "In our tests on over 100 crystals, our DFT code's and VASP's mean charges of an element differed by 0.01 e in the median, and by about 0.3 e at most, in perchlorates, where our DFT code's match a calculation with all the electrons."}, "notes": ["Sites are numbered by element in the order of the structure's list, and are given only where an element's atoms differ by 0.05 e or more.", "A Bader charge is not an oxidation state: in a salt it's usually smaller, and in an alloy it also counts how the atoms share the space.", "Our own script averages the atoms' charges, and gives any maximum of the density on a bond between two like atoms of a non-metal or metalloid to those atoms.", "The remaining notes are on the crystal's structure and ground state.", "In a crystal of molecules, the gap in r²SCAN+rVV10 was typically 35 to 45% narrower than by G₀W₀ in our tests."], "structure": {"cell": {"a": 14.744, "b": 5.972, "c": 11.757, "beta": 120}, "sites": [["C", "4c", 0.0076, 0, 0.2247], ["C", "4c", 0.0224, 0.8335, 0.3297], ["C", "4c", 0.0371, 0.6488, 0.7014], ["C", "4c", 0.1013, 0.9805, 0.896], ["C", "4c", 0.1074, 0.8784, 0.4642], ["C", "4c", 0.1233, 0.5924, 0.8362], ["C", "4c", 0.1228, 0.739, 0.9422], ["C", "4c", 0.1225, 0.0886, 0.5234], ["C", "4c", 0.1793, 0.7121, 0.5389], ["C", "4c", 0.2033, 0.1217, 0.651], ["C", "4c", 0.2305, 0.4438, 0.2828], ["H", "4c", 0.0248, 0.5343, 0.6227], ["H", "4c", 0.0171, 0.1717, 0.2627], ["H", "4c", 0.0624, 0.682, 0.9638], ["H", "4c", 0.0702, 0.2252, 0.4691], ["H", "4c", 0.0862, 0.0677, 0.0468], ["H", "4c", 0.1183, 0.4163, 0.8577], ["H", "4c", 0.1474, 0.0533, 0.2475], ["H", "4c", 0.1576, 0.0295, 0.8652], ["H", "4c", 0.1658, 0.4613, 0.1829], ["H", "4c", 0.1747, 0.5482, 0.4961], ["H", "4c", 0.199, 0.6109, 0.8401], ["H", "4c", 0.1983, 0.7288, 0.0329], ["H", "4c", 0.2163, 0.2831, 0.6989], ["O", "4c", 0.0847, 0.9613, 0.1874], ["O", "4c", 0.1137, 0.1344, 0.9941], ["N", "4c", 0.2423, 0.2429, 0.3386]], "relaxed_in": "r²SCAN+rVV10", "starting_structure": "a measured one from the Crystallography Open Database"}, "values": {"mean_charges_e": {"C": 0.19, "H": 0.13, "O": -1.19, "N": -1.34}, "charges_of_unlike_sites_e": {"C1": 0.53, "C2": -0.03, "C3": -0.06, "C4": 0.57, "C5": 0.0, "C6": 0.01, "C7": 0.02, "C8": -0.05, "C9": 0.55, "C10": -0.03, "C11": 0.55, "H1": 0.0, "H2": 0.01, "H3": 0.02, "H4": 0.04, "H5": 0.62, "H6": 0.05, "H7": 0.62, "H8": 0.0, "H9": 0.1, "H10": 0.06, "H11": 0.05, "H12": 0.01, "H13": 0.08}, "mean_basin_volumes_Å3": {"C": 9.2, "H": 5.7, "O": 16.0, "N": 14.6}}, "ground_state": {"method": "r²SCAN+rVV10", "program": "our DFT code", "energy_above_hull_meV_per_atom": 185, "magnetic_order": "none"}, "notes_on_the_results": {"notes": ["The remaining notes are on the crystal's structure and ground state.", "Its volume ends 8% smaller than in the measured structure from which it began. The calculation leaves out thermal and zero-point expansion."]}, "run_times": {"this_property": ["Our DFT code, r²SCAN+rVV10 single point with Bader charges (54 atoms, 100 k-points): 29 s on 16 vCPUs (AMD EPYC)."]}}